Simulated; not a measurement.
{"formula": "Sc3Mg2In3", "space_group": "Immm", "property": "a calculation that gave no result", "of": {"calculation": "magnetocrystalline anisotropy", "settings": {"functional": "r2SCAN", "self-consistent": false}}, "method": {"name": "magnetocrystalline anisotropy, for the crystal as relaxed in r²SCAN", "program": "dft"}, "notes": ["The remaining notes are on the crystal's structure and ground state.", "r²SCAN can give a metal moments that are too large, or that the real one lacks, and can choose the wrong order."], "structure": {"cell": {"a": 4.403, "b": 4.553, "c": 17.92}, "sites": [["Sc", "2a", 0, 0, 0], ["Sc", "4j", 0.5, 0, 0.3801], ["Mg", "4i", 0, 0, 0.2481], ["In", "2c", 0.5, 0.5, 0], ["In", "4j", 0.5, 0, 0.1329]], "relaxed_in": "r²SCAN", "starting_structure": "a calculated one from the Alexandria database"}, "ground_state": {"method": "r²SCAN", "program": "dft", "energy_above_hull_meV_per_atom": 84, "magnetic_order": "antiferromagnetic"}, "notes_on_the_results": {"notes": ["The anisotropy is not settled, since the spins' response to spin–orbit coupling could not be solved."]}, "run_times": {"this_calculation": ["r²SCAN single point with force-theorem magnetic anisotropy, stopped by an error (16 atoms, 120 k-points, spin-polarised): 2.1 min on 16 vCPUs (Intel Xeon)."]}}